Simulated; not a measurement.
{"formula": "Zn2GaO2N", "space_group": "Cmc2_1", "property": "doping limits", "method": {"name": "r²SCAN supercells of the charged native defects, at one k-point, corrected for their size, and set against HSE06's band edges", "program": "VASP 6.6.1, with our DFT code for the band edges and the permittivity, and pydefect 0.10.1 for the correction", "known_error": "Where two crystals' limits differed by 0.75 eV or more, the one with the lower value had reached the higher measured carrier density in 26 of 26 p-type pairs, mostly against three oxides, and 36 of 47 n-type ones, and in wide gaps the limits can be too hopeful by 0.7 eV or more."}, "notes": ["The limits are from vacancies of Zn, Ga, O and N; interstitial Zn, Ga, O and N; the antisites O on N, O on Zn, O on Ga, N on Zn, N on Ga, Zn on O, Zn on N, Ga on O, Ga on N, Ga on Zn, N on O and Zn on Ga. Net charges are in brackets, with any spin. With its electrons paired, each is taken at its usual charges, or, if it has none, at growing charges of both signs, up to one that is too great for it, and beyond 4 only as far as its ions' full charges lead. Unpaired electrons are tried where one of those states has a level for them. A listed state needn't be the defect's stable one anywhere in the gap, and at a high charge may include carriers that the host traps beside it. The supercell has 72 atoms, and its images lie 9.6 Å apart. There, at one mean-value k-point, away from Γ, VASP relaxed 168 defect structures with PBEsol, and then, with r²SCAN, each defect's best at each charge that it held. A relaxation stops, often at its first step in the second functional, once it is predicted to gain under 4 meV more in the first or 8 meV in the second, and that gain is counted. One that runs out of steps may have up to 50 meV left. The size correction (after Kumagai and Oba) uses a static permittivity of 9.2 to 10.6 by axis.", "A limit is the Fermi level at which the first of these native defects costs nothing, and says nothing of whether a dopant dissolves or is shallow.", "The remaining notes are on the crystal's structure and ground state.", "The gap of an oxide of Zn, Cd, In or tetravalent Sn in r²SCAN is often half the real one."], "caution": "Some of these results are doubtful; see the notes after them.", "structure": {"cell": {"a": 9.607, "b": 5.59, "c": 5.229}, "sites": [["Zn", "8b", 0.1613, 0.1707, 0], ["Ga", "4a", 0, 0.3443, 0.4941], ["O", "8b", 0.1602, 0.1729, 0.6118], ["N", "4a", 0, 0.3433, 0.1331]], "relaxed_in": "r²SCAN", "starting_structure": "a calculated one from the Alexandria database"}, "values": {"host_band_gap_eV": 2.64, "p_type_limit_above_valence_band_eV": 2.25, "n_type_limit_below_conduction_band_eV": -0.77, "growth_for_these_limits": "the one that needs the least gas"}, "ground_state": {"method": "r²SCAN", "program": "our DFT code", "energy_above_hull_meV_per_atom": 18, "magnetic_order": "none"}, "notes_on_the_results": {"notes": ["Aligned by the mean electrostatic potential, HSE06's valence-band top lies 0.74 eV below r²SCAN's, and its conduction-band bottom 0.33 eV above r²SCAN's, whose gap is 1.57 eV with the supercell's settings. The chemical potentials are bounded by the crystal's competing phases, calculated in our DFT code with r²SCAN at 0 K, and by N₂ and O₂ at 1000 K and 1 bar, with free energies from CODATA and the NIST-JANAF tables. Any lower form of its own formula is ignored. These energies put the crystal 18 meV per atom above its competing phases of other formulas, which is within the functional's error, so it is taken as level with them, which narrows the chemical potentials' range or fixes them.", "p-type limit: 2.25 eV, counted from the valence-band top into the gap. With the Fermi level there, O on N (+) costs nothing. This is with chemical potentials, counted from the elements at 0 K, of 0.00 eV for Zn, −0.50 eV for Ga, −3.27 eV for O and −0.85 eV for N, in equilibrium with elemental Zn, solid ZnO from the Materials Project, solid ZnGaON from our own calculations and solid ZnGa₂O₄ from the Materials Project. By these energies the crystal can't form from N₂ and O₂ at 1000 K and 1 bar (−1.03 eV for N and −1.10 eV for O), so the growth that needs the least of those gases is taken, whether or not it is the best. For p-type doping it is usually the worst. The limit depends on how stable solid ZnGaON really is, for which only a predicted structure was used.", "In that growth, with the Fermi level at the valence-band top, the formation energies, in the order in which the donors would pin it, are −2.25 eV for O on N (+), −2.16 eV for Ga on Zn (+), −1.59 eV for the O vacancy (2+), −1.86 eV for the N vacancy (3+), −0.58 eV for the N vacancy (+), −1.71 eV for Zn on N (3+), −1.07 eV for the N vacancy (2+, spin 1/2), −0.85 eV for Zn on O (2+), −0.83 eV for interstitial Zn (2+), −1.62 eV for Ga on N (4+), −1.19 eV for Ga on O (3+), −1.00 eV for interstitial Ga (3+), −0.94 eV for Zn on O (3+, spin 1/2), −1.22 eV for Zn on O (4+), −1.00 eV for Zn on N (4+, spin 1/2), −0.82 eV for Ga on O (5+), −0.80 eV for Zn on N (5+), −0.49 eV for Ga on O (4+, spin 1/2), −0.30 eV for Ga on N (3+, spin 1/2), −0.08 eV for the O vacancy (+, spin 1/2), 0.95 eV for interstitial N (3+), 0.72 eV for interstitial Ga (2+, spin 1/2), 0.79 eV for Ga on O (2+, spin 1/2), 0.89 eV for Zn on N (2+, spin 1/2), 1.36 eV for interstitial N (2+, spin 1/2), 1.56 eV for Ga on N (2+), 3.15 eV for N on Ga (3+, spin 1/2), 5.07 eV for N on Ga (4+), 5.17 eV for N on Zn (3+), 3.70 eV for N on Ga (2+), 4.38 eV for N on Zn (2+, spin 1/2), 2.33 eV for interstitial Ga (+), 2.38 eV for interstitial N (+, spin 1), 2.84 eV for Zn on N (+), 8.89 eV for O on Ga (3+), 3.06 eV for Ga on O (+), 6.71 eV for O on Zn (2+), 7.25 eV for O on Ga (2+, spin 1/2), 3.67 eV for Ga on N (+, spin 1/2), 4.05 eV for N on Zn (+), 4.84 eV for N on Ga (+, spin 1/2), 6.78 eV for O on Zn (+, spin 1/2) and 7.59 eV for O on Ga (+, spin 1). Where a defect costs more at a greater charge, by these energies it never takes that charge with the Fermi level in the gap. O on N (+) has 2 Ga at 1.94 Å and 2 Zn at 2.06 Å, where N had 2 Ga at 1.89 Å and 2 Zn at 1.95 Å.", "n-type limit: −0.77 eV, counted from the conduction-band bottom into the gap, and so inside the band. Only with the Fermi level there would N on O (−) cost nothing. This is in the same growth. The limit depends on how stable solid ZnGaON really is, for which only a predicted structure was used.", "In that growth, with the Fermi level at the conduction-band bottom, the formation energies, in the order in which the acceptors would pin it, are 0.77 eV for N on O (−), 0.86 eV for Zn on Ga (−), 3.04 eV for the Zn vacancy (2−), 6.44 eV for the Ga vacancy (3−), 4.48 eV for interstitial O (2−), 7.80 eV for interstitial N (3−), 5.67 eV for the Ga vacancy (2−, spin 1/2), 2.84 eV for the N vacancy (−), 8.73 eV for Zn on N (3−), 9.85 eV for O on Ga (3−), 3.30 eV for the Zn vacancy (−, spin 1/2), 6.63 eV for O on Zn (2−), 6.72 eV for interstitial N (2−, spin 1/2), 6.86 eV for Ga on N (2−), 6.97 eV for N on Zn (2−, spin 1/2), 7.11 eV for Zn on N (2−, spin 1/2), 8.67 eV for N on Ga (2−), 9.07 eV for O on Ga (2−, spin 1/2), 4.97 eV for interstitial O (−, spin 1/2), 5.22 eV for interstitial N (−), 5.88 eV for Ga on N (−, spin 1/2), 5.97 eV for Zn on N (−), 6.13 eV for Ga on O (−, spin 1), 6.26 eV for O on Zn (−, spin 1/2), 6.81 eV for N on Zn (−), 6.85 eV for N on Ga (−, spin 1/2) and 8.36 eV for O on Ga (−). Where a defect costs more at a greater charge, by these energies it never takes that charge with the Fermi level in the gap. N on O (−) has 1 Ga at 1.88 Å and 3 Zn at 1.93 Å, where O had 1 Ga at 1.91 Å and 3 Zn at 2.02 Å.", "HSE06 often falls short in a gap this wide. DD-RSH-CAM, a hybrid whose exact exchange follows the crystal's screening in r²SCAN, puts the band edges 3.5 eV apart, by our DFT code and without spin–orbit coupling. In oxides that is often 0.5 eV or more too wide. With its edges in place of HSE06's, the same defects would give a p-type limit of 3.01 eV and an n-type limit of −0.64 eV. In our tests on four oxides and nitrides, published n-type limits lay within about 0.2 eV of DD-RSH-CAM's, and three p-type ones between the two hybrids'.", "O on Zn (4+), O on Zn (3+), Ga on N (6+) and Ga on N (5+) are left out, since each doesn't hold that charge here, and takes electrons from the valence band or from distant atoms. The N vacancy (3−), the N vacancy (2−), O on Zn (4−), O on Zn (3−), O on Ga (5−), O on Ga (4−), N on Zn (3−), N on Ga (4−), N on Ga (3−), Zn on O (2−), Zn on O (−), Ga on O (3−), Ga on O (2−), Ga on N (4−), Ga on N (3−) and Ga on Zn (−) are left out, since each doesn't hold that charge here, and gives electrons to the conduction band or to distant atoms. Whether a defect holds a charge was tested only in PBEsol or r²SCAN, so a state that is left out might be held with the Fermi level between r²SCAN's band edge and HSE06's. The n-type limit lies beyond r²SCAN's own band edge, so such a state could pin the Fermi level sooner. A hole or an electron in a wide orbital that is made of a band's own states is taken to move with that band's edge from r²SCAN to HSE06. The formation energies above include that change, which is 1.48 eV for O on Ga (3+), 0.74 eV for N on Zn (2+, spin 1/2), 1.48 eV for N on Ga (4+), 0.33 eV for Zn on N (2+, spin 1/2) and 0.65 eV for N on Ga (2−). Far inside a band, a charge state that wasn't calculated can form first. So may one that the defect doesn't hold at the band's edge. Such a limit can therefore be too hopeful, by up to about 1 eV."]}, "run_times": {"this_property": ["Our DFT code, r²SCAN single point (12 atoms, 72 k-points): 18 s on 4 vCPUs (AMD EPYC 7R43).", "Our DFT code, HSE06 single point (12 atoms, 64 k-points): 21 s on 16 vCPUs (AMD EPYC).", "Our DFT code, r²SCAN single point with band energies (12 atoms, 126 k-points, bands at 4 k-points): 10 s on 4 vCPUs (Intel Xeon Platinum 8375C).", "Our DFT code, r²SCAN DFPT Γ-point phonons, permittivity and Born charges with their ground state (12 atoms, 5×5×5 k-mesh, further k-points of its own for the field's response): 4.1 min on 4 vCPUs (Intel Xeon Platinum 8488C).", "pydefect, finite-size charge corrections, 241 runs: 2 to 4 s each on 4 vCPUs (AMD EPYC), summing to 9.8 min.", "Our DFT code, r²SCAN DFPT permittivity and Born charges with their ground state (12 atoms, 5×5×5 k-mesh, further k-points of its own for the field's response): 55 s on 16 vCPUs (AMD EPYC).", "Our DFT code, RPA@r²SCAN dielectric matrix at one q-point with its ground state (12 atoms, 4 k-points, 1,260 empty bands, 150 eV screening cutoff): 20 s on 16 vCPUs (AMD EPYC).", "Our DFT code, DD-RSH-CAM single point (12 atoms, 64 k-points): 51 s on 16 vCPUs (AMD EPYC).", "Its runs, timed or not, include those on the perfect crystal, and any on an element, but not those behind its hull of competing phases."]}}